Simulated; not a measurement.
{"formula": "NaBr", "space_group": "Fm-3m", "property": "relaxed structure and ground state", "method": {"name": "revPBE", "program": "dft", "in_general": "The crystal is relaxed with density functional theory in a plane-wave PAW code, using revPBE, a GGA functional, with spin. DFT starts from a learned potential's guess (PET-MAD or PET-OMat) where that lies near the starting structure, and from the starting structure too where the guess goes far. A few collinear magnetic orders are tried wherever a moment survives, and the relaxation keeps the starting symmetry unless such an order lowers it. All this is at 0 K, for perfectly ordered crystals, without zero-point energy, spin–orbit coupling, a Hubbard U or long-range dispersion forces."}, "structure": {"cell": {"a": 6.174}, "sites": [["Na", "4a", 0, 0, 0], ["Br", "4b", 0.5, 0.5, 0.5]], "relaxed_in": "revPBE", "starting_structure": "a measured one from the Crystallography Open Database", "before_relaxation": {"space_group": "Fm-3m", "cell": {"a": 5.974}, "sites": [["Na", "4a", 0, 0, 0], ["Br", "4b", 0.5, 0.5, 0.5]]}}, "values": {"volume_Å3_per_atom": 29.41, "density_g_per_cm3": 2.9, "formation_energy_eV_per_atom": -1.569, "band_gap_eV": 4.15, "least_direct_gap_eV": 4.15, "magnetic_order": "none"}, "measured": ["Measured at 305 K: a = 5.974 Å (Deshpande, Acta Crystallographica, 1961; COD 9007464). The relaxed volume is 10.4% larger."], "notes_on_the_results": {"notes": ["Relaxed NaBr: space group Fm-3m, 2 atoms in the primitive cell, 29.41 Å³ per atom, 2.90 g/cm³", "Neighbours: Na has 6 Br at 3.09 Å [NaBr₆ octahedron]. Br has 6 Na at 3.09 Å.", "Formation energy: −1.569 eV per atom, from bcc Na (space group Im-3m) and solid Br₂ (space group Cmce).", "Magnetism: no moments survive from a start with parallel spins.", "Band gap (revPBE): 4.15 eV, direct, at Γ."]}, "run_times": {"this_calculation": ["revPBE single point, 2 runs (2 atoms): 1 s (6×6×6 k-mesh, spin-polarised) and 2 s (9×9×9 k-mesh) on 4 vCPUs (Intel Xeon).", "revPBE relaxation (2 atoms, 6×6×6 k-mesh, 5 steps): 4 s on 4 vCPUs (Intel Xeon).", "revPBE single point with band energies, 2 runs (2 atoms, 6×6×6 k-mesh): 1 s (bands at 45 k-points) and 1 s (bands at 2 k-points) on 4 vCPUs (Intel Xeon).", "Together these used 36 vCPU-seconds."]}}